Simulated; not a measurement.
{"formula": "IrSF", "space_group": "R3m", "property": "electric field gradients and quadrupole couplings", "method": {"name": "r²SCAN+rVV10", "program": "dft", "known_error": "These runs use's own PAW data, which differ from the ground state's."}, "notes": ["The gradients are for atoms at rest. Vzz is the tensor's principal value of largest size. A coupling is the size of eQVzz/h, for the isotope's tabulated quadrupole moment Q (Stone, IAEA, INDC(NDS)-0833, 2021).", "Spin–orbit coupling is left out, which can move the gradients at and beside Ir. In our tests it moved some heavy elements' by next to nothing, and Bi's in Bi₂Se₃ by over half.", "The remaining notes are on the crystal's structure and ground state.", "In our tests on compounds of Rh, Ir, Pd, Pt or Au with oxygen or a halogen, the gap in r²SCAN+rVV10 was typically 30 to 50% narrower than HSE06's, which may itself be too wide.", "With spin–orbit coupling a gap in r²SCAN+rVV10 is usually too narrow, so it needn't be nearer the real one than the gap without."], "values": {"sites": {"Ir": {"Vzz_1e21_V_per_m2": -2.27, "asymmetry": 0.0, "Vzz_axis": "along c", "isotope": "191Ir", "quadrupole_coupling_size_MHz": 44.9, "highest_NQR_line_MHz": 22.4}, "S": {"Vzz_1e21_V_per_m2": -12.2, "asymmetry": 0.0, "isotope": "33S", "quadrupole_coupling_size_MHz": 20.5, "highest_NQR_line_MHz": 10.3}, "F": {"Vzz_1e21_V_per_m2": -3.2, "asymmetry": 0.0}}}, "structure": {"cell": {"a": 3.341, "c": 14.657}, "sites": [["Ir", "3a", 0, 0, 0], ["S", "3a", 0, 0, 0.2557], ["F", "3a", 0, 0, 0.7481]], "relaxed_in": "r²SCAN+rVV10", "starting_structure": "a calculated one from the Alexandria database"}, "ground_state": {"method": "r²SCAN+rVV10", "program": "dft", "energy_above_hull_meV_per_atom": 31, "magnetic_order": "none"}, "notes_on_the_results": {"notes": ["By Löwdin's projections in the DFT code, Ir's d orbitals hold 7.74 electrons, and dxy + dx²−y² − (dxz + dyz)/2 − dz² is −0.10, with z along the axis of Vzz. These counts move charge from anions to cations, so they compare only between sites with like neighbours, and to about 0.03 electron. A positive imbalance makes Vzz more positive, but uneven p orbitals, which aren't counted, often outweigh it.", "The gradient at Ir is less sure than the known error says."]}, "run_times": {"this_property": ["r²SCAN+rVV10 single point with electric field gradients (3 atoms, 864 k-points): 19 s on 4 vCPUs (Intel Xeon).", "r²SCAN+rVV10 single point (3 atoms, 864 k-points): 8 s on 4 vCPUs (AMD EPYC).", "Together these used 1.8 vCPU-minutes."]}}